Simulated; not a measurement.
{"formula": "BaSrMg2Ge2", "space_group": "P4mm", "property": "optical response and colour of a metal", "method": {"name": "r²SCAN", "program": "dft", "known_error": "In our tests on 21 metals, its reflectance near 633 nm missed the measured one by 4 percentage points in the median, but by 19 to 28 in copper, TiN and AuAl₂, and in an earlier test by 38 in VN."}, "notes": ["The spectrum is that of independent particles, without local fields or spin–orbit coupling. The free electrons' damping isn't calculated, but taken as 0.1 eV. The transitions between bands are smeared by 0.1 eV, and their lifetimes, which would smooth peaks and dips, are left out.", "A reflectance is a flat surface's at normal incidence, and the colour is that of its mirror reflection in daylight. They and ε are means over polarisations. The film is free-standing and has that mean ε, and the sunlight is AM1.5G. The sphere is far smaller than the wavelength, and a value for a range is a mean over photon energy. The dip is the lowest clear local minimum from 390 to 750 nm, and its place is only rough."], "caution": "Some of these results are doubtful; see the notes after them.", "structure": {"cell": {"a": 4.617, "c": 7.762}, "sites": [["Ba", "1a", 0, 0, 0], ["Sr", "1b", 0.5, 0.5, 0.3253], ["Mg", "2c", 0.5, 0, 0.656], ["Ge", "1a", 0, 0, 0.4428], ["Ge", "1b", 0.5, 0.5, 0.865]], "relaxed_in": "r²SCAN", "starting_structure": "a calculated one from the Open Quantum Materials Database"}, "values": {"unscreened_plasma_energy_of_free_electrons_eV": null, "polarisation_of_plasmon_and_onset": "none, as they are those of the mean ε", "lowest_plasmon_eV": null, "interband_onset_eV": null, "reflectance_percent": {"450 nm": 51, "550 nm": 52, "633 nm": 47, "650 nm": 46}, "permittivity_at_633_nm": {"ε1": 22, "ε2": 15}, "dip_in_reflectance": {"wavelength_nm": 410, "reflectance_percent": 45}, "interband_ε2": {"0.5 eV": 3.5, "0.75 eV": 3.1, "1 eV": 3.9, "1.25 eV": 4.5, "1.5 eV": 6.3, "2 eV": 16, "3 eV": 14, "5 eV": 5.0}, "colour_CIELAB": {"L*": 77, "a*": -3, "b*": 1, "C*": 3}, "sunlight_absorbed_by_an_opaque_piece_percent": 56, "daylight_through_a_10_nm_film_percent": 18, "width_of_hyperbolic_range_eV": 0.0, "absorption_of_a_small_sphere_in_water_um2_per_um3": {"400 to 700 nm": 10, "700 to 1350 nm": 1.7}, "mean_interband_ε2_from_800_to_2500_nm": 4.1}, "ground_state": {"method": "r²SCAN", "program": "dft", "energy_above_hull_meV_per_atom": 8, "magnetic_order": "none"}, "notes_on_the_results": {"notes": ["In this method it is a semimetal, whose few free carriers depend on how the Fermi level is smeared. Their plasma energy comes out about 0.9 eV (1.1 across c and 0.5 along c), which is too rough to count as a value, and the plasmon gets none either.", "Up to 8 eV, the mean ε₂ of the transitions between bands has local peaks of 24 at 2.4 eV and 19 at 3.2 eV. It is already over 1 at 0.3 eV, the lowest energy that is looked at, so no onset is given.", "At 633 nm, depending on the polarisation, it reflects 47% across c and 49% along c, a contrast of 2 points.", "The absorption of a small sphere of it in water has no strong, clear peak between 0.5 and 5 eV, but rises to 103 μm² per μm³ by 5 eV. The sphere's plasmon needs ε₁ near −3.5 and a small ε₂.", "From 2.59 eV to 2.91 eV, ε₁ is negative for one polarisation and positive for another, and that is the widest of several such stretches. But to count as hyperbolic it has to be larger in size than ε₂ in both, and no such range is 0.05 eV wide. Within that stretch it comes nearest at 2.81 eV, where ε is 2.1 + 15i across c and −2.6 + 18i along c."]}, "run_times": {"this_property": ["r²SCAN single point with independent-particle optics (6 atoms, 384 k-points, 192-point k-mesh for the optics, 91 bands, k·p interpolation between the k-points): 61 s on 4 vCPUs (AMD EPYC)."]}}